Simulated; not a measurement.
{"formula": "Cs2LiScCl6", "space_group": "R-3m", "property": "doping limits", "method": {"name": "r²SCAN+rVV10 supercells of the charged native defects, at one k-point, corrected for their size, and set against HSE06's band edges", "program": "VASP 6.6.1, with our DFT code for the band edges and the permittivity, and pydefect 0.10.1 for the correction", "known_error": "Where two crystals' limits differed by 0.75 eV or more, the one with the lower value had reached the higher measured carrier density in 26 of 26 p-type pairs, mostly against three oxides, and 36 of 47 n-type ones, and in wide gaps the limits can be too hopeful by 0.7 eV or more."}, "notes": ["A limit is the Fermi level at which the first of these native defects costs nothing, and says nothing of whether a dopant dissolves or is shallow. The growth may be as rich in Cl as the element is at 0 K, and isn't limited by the hot gas.", "The remaining notes are on the crystal's structure and ground state.", "The gap of a halide in r²SCAN+rVV10 is typically 25 to 35% too narrow, by our tests."], "caution": "Some of these results are doubtful; see the notes after them.", "structure": {"cell": {"a": 7.224, "c": 35.647}, "sites": [["Cs", "6c", 0, 0, 0.1261], ["Cs", "6c", 0, 0, 0.2893], ["Li", "6c", 0, 0, 0.4109], ["Sc", "3a", 0, 0, 0], ["Sc", "3b", 0, 0, 0.5], ["Cl", "18h", 0.1588, 0.8412, 0.4583], ["Cl", "18h", 0.1627, 0.8373, 0.0401]], "relaxed_in": "r²SCAN+rVV10", "starting_structure": "a measured one from the Crystallography Open Database"}, "values": {"host_band_gap_eV": 5.41, "p_type_limit_above_valence_band_eV": 0.37, "n_type_limit_below_conduction_band_eV": 0.12, "growth_for_these_limits": "the best for each doping", "are_only_lower_bounds": true}, "ground_state": {"method": "r²SCAN+rVV10", "program": "our DFT code", "energy_above_hull_meV_per_atom": 0, "magnetic_order": "none"}, "notes_on_the_results": {"notes": ["The limits are from vacancies of Cs, Li, Sc and Cl; the vacancy of a whole ScCl₆ ion; interstitial Cs, Li, Sc and Cl; the antisites Cl on Cs, Cl on Li, Cl on Sc, Cs on Cl, Li on Cl, Sc on Cl, Sc on Cs, Sc on Li and Li on Sc. Net charges are in brackets, with any spin. With its electrons paired, each is taken at its usual charges, or, if it has none, at growing charges of both signs, up to one that is too great for it, and beyond 4 only as far as its ions' full charges lead. Unpaired electrons are tried where one of those states has a level for them. A listed state needn't be the defect's stable one anywhere in the gap, and at a high charge may include carriers that the host traps beside it. No molecular ion was calculated as an interstitial. The supercell has 60 atoms, and its images lie 12.5 Å apart. There, at one mean-value k-point, away from Γ, VASP relaxed 139 defect structures with PBEsol, and then, with r²SCAN+rVV10, each defect's best at each charge that it held. A relaxation stops, often at its first step in the second functional, once it is predicted to gain under 4 meV more in the first or 8 meV in the second, and that gain is counted. One that runs out of steps may have up to 50 meV left. The size correction (after Kumagai and Oba) uses a static permittivity of 7.4 to 8.5 by axis.", "Aligned by the mean electrostatic potential, HSE06's valence-band top lies 0.57 eV below r²SCAN+rVV10's, and its conduction-band bottom 0.54 eV above r²SCAN+rVV10's, whose gap is 4.31 eV with the supercell's settings. The chemical potentials are bounded by the crystal's competing phases, calculated in our DFT code with r²SCAN+rVV10 at 0 K. Any lower form of its own formula is ignored.", "p-type limit: 0.37 eV, counted from the valence-band top into the gap. With the Fermi level there, Sc on Li (2+) costs nothing. This is in the growth that favours p-type doping most, with chemical potentials, counted from the elements at 0 K, of −4.37 eV for Cs, −3.93 eV for Li, −10.10 eV for Sc and −0.32 eV for Cl, in equilibrium with solid LiCl from the Materials Project, solid CsCl₃ (structure by analogy) and solid Cs₃Li₂Cl₅ from the Materials Project. The limit depends on how stable solid CsCl₃ really is, for which only a predicted structure was used.", "In that growth, with the Fermi level at the valence-band top, the formation energies, in the order in which the donors would pin it, are −0.74 eV for Sc on Li (2+), −0.87 eV for the ScCl₆ vacancy (3+), −0.28 eV for the Cl vacancy (+), −0.27 eV for interstitial Li (+), −0.25 eV for interstitial Cl (+), −0.17 eV for Li on Cl (2+), −0.15 eV for Cs on Cl (2+), 1.81 eV for Cl on Li (4+), 0.93 eV for Cl on Li (2+), 1.19 eV for Cl on Sc (2+), 2.48 eV for Sc on Cl (4+), 2.00 eV for interstitial Sc (3+), 1.64 eV for Sc on Cs (2+), 1.79 eV for Cl on Cs (2+), 1.25 eV for Cl on Sc (+, spin 1/2), 1.36 eV for Cl on Li (+, spin 1/2), 4.59 eV for Sc on Cl (3+, spin 1/2), 1.67 eV for Cl on Cs (+, spin 1/2), 1.77 eV for interstitial Cs (+), 4.57 eV for interstitial Sc (2+, spin 1/2), 2.58 eV for Sc on Li (+, spin 1/2), 7.90 eV for Sc on Cl (2+, spin 1), 4.84 eV for Sc on Cs (+, spin 1/2) and 11.95 eV for Sc on Cl (+, spin 3/2). Where a defect costs more at a greater charge, by these energies it never takes that charge with the Fermi level in the gap. Sc on Li (2+) has 6 Cl at 2.46 to 2.54 Å, where Li had 6 Cl at 2.52 to 2.61 Å.", "n-type limit: 0.12 eV, counted from the conduction-band bottom into the gap. With the Fermi level there, the Li vacancy (−) costs nothing. This is in the growth that favours n-type doping most, with chemical potentials, counted from the elements at 0 K, of −1.00 eV for Cs, −0.57 eV for Li, 0.00 eV for Sc and −3.69 eV for Cl, in equilibrium with elemental Sc, solid LiCl from the Materials Project and solid Cs₃Li₂Cl₅ from the Materials Project.", "In that growth, with the Fermi level at the conduction-band bottom, the formation energies, in the order in which the acceptors would pin it, are −0.12 eV for the Li vacancy (−), 0.15 eV for Li on Sc (2−), 0.57 eV for Cl on Cs (2−), 1.57 eV for the Sc vacancy (3−), 0.73 eV for the Cs vacancy (−), 5.27 eV for Cl on Sc (4−), 2.66 eV for Cl on Li (2−), 1.79 eV for interstitial Cl (−), 3.59 eV for Sc on Cl (2−), 6.47 eV for Cl on Sc (3−, spin 1/2), 5.01 eV for the Sc vacancy (2−, spin 1/2), 8.01 eV for Cl on Sc (2−), 4.01 eV for Li on Sc (−, spin 1/2), 5.10 eV for Cl on Li (−, spin 1/2) and 11.67 eV for Cl on Sc (−, spin 1/2). For a lower form of Cl on Sc (4−) there is only a rough estimate from PBEsol, by which it would pin the Fermi level later. Around the Li vacancy (−), its 6 nearest Cl (at first 2.52 to 2.61 Å away) move about 0.1 Å outwards.", "HSE06 often falls short in a gap this wide. DD-RSH-CAM, a hybrid whose exact exchange follows the crystal's screening in r²SCAN, puts the band edges 7.8 eV apart, by our DFT code and without spin–orbit coupling. With its edges in place of HSE06's, the same defects would give a p-type limit of 1.56 eV and an n-type limit of 1.28 eV. That can't be trusted across so large a difference, but the limits from HSE06 are probably too hopeful.", "Cl on Cs (4+), Cl on Cs (3+), Cl on Li (3+), Cl on Sc (4+), Cl on Sc (3+), Cs on Cl (4+), Cs on Cl (3+), Li on Cl (4+), Li on Cl (3+) and Sc on Cs (3+) are left out, since each doesn't hold that charge here, and takes electrons from the valence band or from distant atoms. Cs on Cl (+), Li on Cl (+), the Cl vacancy (−), Cl on Cs (4−), Cl on Cs (3−), Cl on Li (4−), Cl on Li (3−), Cs on Cl (2−), Cs on Cl (−), Li on Cl (2−), Li on Cl (−), Sc on Cl (4−), Sc on Cl (−) and Sc on Cl (3−) are left out, since each doesn't hold that charge here, and gives electrons to the conduction band or to distant atoms. Whether a defect holds a charge was tested only in PBEsol or r²SCAN, so a state that is left out might be held with the Fermi level between r²SCAN's band edge and HSE06's. Both limits lie beyond r²SCAN's own band edges, so such a state could pin the Fermi level sooner. One of the runs for each of Sc on Cl (2−) and Sc on Cl (4−) gave no usable energy, so a cheaper form may have been missed.", "A self-trapped hole in the perfect crystal, which isn't counted here, costs nothing with the Fermi level 0.81 eV above the valence-band top, so by this method it pins the Fermi level there first.", "A self-trapped electron in the perfect crystal, which isn't counted here, costs nothing with the Fermi level 0.75 eV below the conduction-band bottom, so by this method it pins the Fermi level there first."]}, "run_times": {"this_property": ["Our DFT code, r²SCAN single point, 2 runs (20 atoms): 8 s (25 k-points) and 22 s (108 k-points) on 4 vCPUs (AMD EPYC).", "Our DFT code, r²SCAN single point with band energies (20 atoms, 25 k-points, bands at 26 k-points): 11 s on 16 vCPUs (AMD EPYC).", "Our DFT code, r²SCAN single point with band energies (20 atoms, 25 k-points, bands at 3 k-points): 10 s on 4 vCPUs (AMD EPYC).", "Our DFT code, HSE06 single point (20 atoms, 16 k-points): 31 s on 16 vCPUs (AMD EPYC).", "Our DFT code, r²SCAN single point with band energies (20 atoms, 32 k-points, bands at 4 k-points): 24 s on 4 vCPUs (Intel Xeon).", "Our DFT code, r²SCAN DFPT Γ-point phonons, permittivity and Born charges with their ground state (20 atoms, 25 k-points, further k-points of its own for the field's response): 31 s on 16 vCPUs (AMD EPYC).", "pydefect, finite-size charge corrections, 178 runs: 2 to 4 s each on 4 vCPUs (AMD EPYC), summing to 7.7 min.", "Our DFT code, r²SCAN DFPT permittivity and Born charges with their ground state (20 atoms, 25 k-points, further k-points of its own for the field's response): 18 s on 16 vCPUs (AMD EPYC).", "Our DFT code, RPA@r²SCAN dielectric matrix at one q-point with its ground state (20 atoms, 4 k-points, 2,240 empty bands, 100 eV screening cutoff): 3.0 min on 16 vCPUs (Intel Xeon).", "Our DFT code, DD-RSH-CAM single point (20 atoms, 16 k-points): 65 s on 16 vCPUs (Intel Xeon).", "Its runs, timed or not, include those on the perfect crystal, and any on an element, but not those behind its hull of competing phases."]}}